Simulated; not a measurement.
{"formula": "C12H10BrNO", "space_group": "P-1", "property": "relaxed structure and formation energy", "method": {"name": "r²SCAN+rVV10", "program": "dft", "known_error": "On molecular and organic crystals with hydrogen in our tests, none with a Hubbard U, it put 14 formation energies 0.1 eV per atom below their measured enthalpies, and made volumes 5% too small, on average. Its competing phases and elements may have used any of our builds. Put on one zero, their energies agreed within 0.13 meV per atom in nine of ten, but about one magnetic run in fifty ended in another state."}, "notes": ["The hull is built from a list of measured and predicted phases of these elements, in the same method. Most of those were relaxed by a learned potential and then loosely by DFT, which in a few left the potential's cell as it was.", "The formation energy leaves out zero-point energy, which matters with so much hydrogen.", "The cohesive energy is relative to free atoms, and not to free molecules.", "An organic compound can lie far above the hull and still keep, since its bonds change only over high barriers.", "The groups are judged by their atoms' distances, and leave out bonds to metals.", "A label such as C1 counts that element's sites, in the structure's order.", "The formation energy is relative to graphite, H₂ molecules, O₂ molecules, N₂ molecules and solid Br₂.", "Our list of phases has no other structure of this formula, so none was compared.", "In a crystal of molecules, the gap in r²SCAN+rVV10 was typically 35 to 45% narrower than by G₀W₀ in our tests."], "structure": {"cell": {"a": 7.884, "b": 8.202, "c": 9.013, "alpha": 96.19, "beta": 100.78, "gamma": 111.38}, "sites": [["C", "2i", 0.0867, 0.4469, 0.3121], ["C", "2i", 0.1215, 0.7576, 0.3235], ["C", "2i", 0.1357, 0.6053, 0.2503], ["C", "2i", 0.1742, 0.9111, 0.2627], ["C", "2i", 0.1996, 0.6071, 0.1154], ["C", "2i", 0.2373, 0.9151, 0.127], ["C", "2i", 0.2486, 0.7608, 0.0547], ["C", "2i", 0.2592, 0.0679, 0.9085], ["C", "2i", 0.2913, 0.0794, 0.0629], ["C", "2i", 0.3006, 0.2173, 0.8248], ["C", "2i", 0.305, 0.1695, 0.6603], ["C", "2i", 0.3757, 0.2535, 0.1726], ["H", "2i", 0.0689, 0.7536, 0.4265], ["H", "2i", 0.1635, 0.0289, 0.32], ["H", "2i", 0.1729, 0.0588, 0.5997], ["H", "2i", 0.196, 0.9363, 0.8356], ["H", "2i", 0.2117, 0.4902, 0.0582], ["H", "2i", 0.2777, 0.2726, 0.2361], ["H", "2i", 0.2995, 0.7615, 0.9509], ["H", "2i", 0.3262, 0.2841, 0.6044], ["H", "2i", 0.4158, 0.1202, 0.6545], ["H", "2i", 0.434, 0.3667, 0.1192], ["O", "2i", 0.3258, 0.3692, 0.8818], ["N", "2i", 0.0502, 0.3152, 0.3587], ["Br", "2i", 0.4106, 0.7341, 0.6648]], "relaxed_in": "r²SCAN+rVV10", "before_relaxation": {"source": "a measured one from the Crystallography Open Database", "space_group": "P-1", "cell": {"a": 8.386, "b": 8.387, "c": 9.008, "alpha": 95.57, "beta": 100.91, "gamma": 112.23}, "sites": [["C", "2i", 0.0837, 0.4451, 0.3068], ["C", "2i", 0.1171, 0.7506, 0.3194], ["C", "2i", 0.1342, 0.6056, 0.2473], ["C", "2i", 0.1689, 0.904, 0.2623], ["C", "2i", 0.2019, 0.6155, 0.1176], ["C", "2i", 0.2371, 0.9168, 0.1317], ["C", "2i", 0.2528, 0.7689, 0.0609], ["C", "2i", 0.2577, 0.0742, 0.9166], ["C", "2i", 0.2911, 0.0819, 0.0692], ["C", "2i", 0.3006, 0.2228, 0.8325], ["C", "2i", 0.3079, 0.1798, 0.6689], ["C", "2i", 0.3805, 0.2515, 0.1828], ["H", "2i", 0.071, 0.7441, 0.4058], ["H", "2i", 0.1582, 0.0008, 0.3115], ["H", "2i", 0.196, 0.0896, 0.6119], ["H", "2i", 0.2009, 0.9626, 0.8562], ["H", "2i", 0.2129, 0.5185, 0.0691], ["H", "2i", 0.2959, 0.2669, 0.2365], ["H", "2i", 0.2983, 0.7745, 0.9741], ["H", "2i", 0.3317, 0.2827, 0.6235], ["H", "2i", 0.4006, 0.1395, 0.6667], ["H", "2i", 0.4193, 0.3479, 0.1282], ["O", "2i", 0.3245, 0.3696, 0.889], ["N", "2i", 0.0468, 0.316, 0.3519], ["Br", "2i", 0.4155, 0.7433, 0.6679]]}}, "values": {"formation_energy_eV_per_atom": -0.037, "energy_above_hull_meV_per_atom": 287, "cohesive_energy_eV_per_atom": 5.04, "band_gap_eV": 2.6, "gap_is_direct": true, "least_direct_gap_eV": 2.6, "density_g_per_cm3": 1.68, "volume_Å3_per_atom": 10.46, "magnetic_order": "none", "covalent_groups_of_non_metals_per_formula_unit": {"C12H10BrNO": 1}, "dimensions_of_bonding": 0, "is_polar": false, "nearest_neighbours_Å": {"C–H": 1.08, "C–N": 1.16, "C–O": 1.22, "C–C": 1.35, "C–Br": 1.98}, "neighbours": {"C1": "1 N at 1.16 Å and 1 C at 1.42 Å (N–C–C 177°)", "C2, C4, C5, C7 and C8": "1 H at 1.08 to 1.09 Å and 2 C at 1.35 to 1.48 Å (C–C–C 119 to 127°)", "C3 and C6": "3 C at 1.40 to 1.47 Å", "C9": "3 C (1 at 1.35, 1 at 1.47 and 1 at 1.49 Å)", "C10": "1 O at 1.22 Å and 2 C at 1.48 and 1.50 Å", "C11": "3 H (1 at 1.09 and 2 at 1.10 Å) and 1 C at 1.50 Å", "C12": "2 H at 1.08 and 1.09 Å (111° apart), 1 C at 1.49 Å and 1 Br at 1.98 Å (C–C–Br 112°)", "H1, H2, H3, H4, H5, H6, H7, H8, H9 and H10": "1 C at 1.08 to 1.10 Å", "O": "1 C at 1.22 Å", "N": "1 C at 1.16 Å", "Br": "1 C at 1.98 Å"}, "lowest_mixture_of_other_formulas": [{"formula": "C", "share_of_atoms": 0.44}, {"formula": "NH4Br", "space_group": "P-43m", "share_of_atoms": 0.24, "formation_energy_eV_per_atom": -0.6, "structure_is_from": "the Materials Project"}, {"formula": "CH4", "space_group": "I-43m", "share_of_atoms": 0.2, "formation_energy_eV_per_atom": -0.258, "structure_is_from": "the Materials Project"}, {"formula": "H2O", "space_group": "R-3", "share_of_atoms": 0.12, "formation_energy_eV_per_atom": -1.067, "structure_is_from": "the Materials Project"}], "energy_above_that_mixture_meV_per_atom": 287}, "measured": ["Measured at 250 K: a = 8.386 Å, b = 8.387 Å, c = 9.008 Å, α = 95.57°, β = 100.91° and γ = 112.23° (Lin et al., The Journal of organic chemistry, 2014; COD 4029185). The relaxed volume is 7.5% smaller. In the measured cell, the relaxed fractional coordinates put every atom but H within 0.11 Å of its measured place, and every H within 0.27 Å. A measured place of H is often rough, above all where it was found with X-rays, which hardly see H and put it too near the atom that it is bonded to."], "notes_on_the_results": {"notes": ["DFT reaches this structure both by itself and after a learned potential has taken the relaxation's first steps. No distortion of lower symmetry was looked for, except any that an order of spins or orbitals brings, so the crystal may be unstable against one.", "Its volume ends 8% smaller than in the measured structure from which it began. The calculation leaves out thermal and zero-point expansion.", "The strongest bonds, judged by their lengths, form separate C₁₂H₁₀ONBr groups, and the shortest contact between those is H–O at 2.27 Å. Between atoms other than H it is O–O at 3.04 Å.", "No moments survive from a start with parallel spins.", "The band gap is direct, at the zone-boundary point k = (−0.5, 0.5, 0.5). Here k is in the reciprocal axes of the conventional cell."]}, "run_times": {"relaxation_and_ground_state": ["The learned potential PET-MAD, first guess at the structure, which DFT may not use (50 atoms): 38 s on 4 vCPUs (AMD EPYC).", "r²SCAN+rVV10 single point, 2 runs (50 atoms, 18 k-points, spin-polarised): 9 to 12 s each on 16 vCPUs (AMD EPYC).", "r²SCAN+rVV10 relaxation, 5 runs (50 atoms): from 6 s (12 k-points, 2 steps) to 37 s (18 k-points, 15 steps) on 16 vCPUs (AMD EPYC), summing to 1.8 min.", "r²SCAN+rVV10 single point with band energies, 2 runs (50 atoms, 3×3×3 k-mesh): 17 s (bands at 38 k-points) and 20 s (bands at 107 k-points) on 16 vCPUs (AMD EPYC).", "Together these used 46 vCPU-minutes."]}}